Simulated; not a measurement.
{"formula": "Sc2Se3", "space_group": "R-3", "property": "large polarons", "method": {"name": "r²SCAN, by Fröhlich's model and Feynman's solution of it, from the band masses, the Born charges and the vibrations at Γ", "program": "dft", "known_error": "In our tests on six simple semiconductors and halides, the electrons' coupling lay within 20% of the value that follows from measurements in five (listed by Devreese, arXiv:cond-mat/0004497) and was half of it in CuCl (whose measured phonon we took from memory), and holes, edges of d or f bands and compounds of Pb, Bi or Po weren't tested."}, "notes": ["Spin–orbit coupling is left out. Where an edge is made of the levels of Se, other than s levels, it can change that carrier's mass severalfold, and the other values change with the mass.", "Masses are in electron masses, at the polar phonons' energy from each band edge, and α is the Fröhlich coupling. The model leaves out short-range forces, which can trap a carrier whatever its α.", "Here k is in the reciprocal vectors of the cell that is given.", "The remaining notes are on the crystal's structure and ground state.", "The gap in r²SCAN is typically 20 to 30% too narrow, by our tests."], "caution": "Some of these results are doubtful; see the notes after them.", "values": {"electron_frohlich_coupling": null, "electron_polaron_binding_meV": null, "electron_polaron_mass_m_e": null, "hole_frohlich_coupling": 0.956, "hole_polaron_binding_meV": 35, "hole_polaron_mass_m_e": 0.57, "mean_longitudinal_polar_phonon_meV": 36}, "structure": {"cell": {"a": 6.688, "c": 19.092}, "sites": [["Sc", "3a", 0, 0, 0], ["Sc", "3b", 0, 0, 0.5], ["Sc", "6c", 0, 0, 0.1778], ["Se", "18f", 0.0086, 0.3516, 0.7531]], "relaxed_in": "r²SCAN", "starting_structure": "a calculated one from the Open Quantum Materials Database"}, "ground_state": {"method": "r²SCAN", "program": "dft", "energy_above_hull_meV_per_atom": 18, "magnetic_order": "none"}, "notes_on_the_results": {"notes": ["ε∞ is 8.32 and ε₀ is 20.5, and 1/ε∞ − 1/ε₀, as a mean over directions, is 0.0716. The longitudinal polar modes that screen most lie at about 37 meV.", "Electrons, at a point near k = (0.34, 0.32, 0.21): the conductivity mass is 1.2, and α uses ⟨√m⟩² = 1.7. Summed over the polar modes, α is 1.81, and with a mean phonon of 36 meV the length √(ħ/2mω) is 8.0 Å. The polaron is bound by 66.8 meV, and its mass is 2.0. With the band's anisotropy, the coupling adds to the polaron's mass, to first order, as α = 2.69 would in a round band. By direction and band, the masses run from about 0.56 to 35 or more, so one mass stands for them only roughly. The conductivity mass and the polaron's mass are unsure, since they depend on how the band is interpolated and averaged between the calculated directions. The band is no ellipsoid, and by a rough estimate its warping could change the polaron's mass by over a fifth. None of these numbers for the electrons counts as a value, since in some directions their band turns back short of the energy at which its mass is fitted, so that the fitted masses jump from one direction to the next, and since in r²SCAN another valley at a point near k = (0.02, 0.49, 0.97), or a flat stretch of the band, lies within 0.05 eV of their edge, and the model leaves that out.", "Holes, at Γ: the conductivity mass is 0.47, and α uses ⟨√m⟩² = 0.47, over 2 bands. Summed over the polar modes, α is 0.96, and with a mean phonon of 36 meV the length √(ħ/2mω) is 15.1 Å. The polaron is bound by 34.9 meV, and its mass is 0.57. With the band's anisotropy, the coupling adds to the polaron's mass, to first order, as α = 1.06 would in a round band. By direction and band, the masses run from about 0.17 to 1.3 or more, so one mass stands for them only roughly.", "Each band within 0.12 eV of an edge is calculated out to 0.4 Å⁻¹ from it, and interpolated smoothly between the calculated directions. The conductivity mass is from the carriers' mean squared speed in those bands, by Boltzmann's weights. Their kT is set to two fifths of the phonons' energy, so that a parabolic band's current would be carried at that energy.", "For the coupling and the range of masses, a band is taken as a parabola in each direction, which understates α and the polaron's mass where it flattens further out. Where it doesn't reach the phonons' energy, the parabola is fitted where it comes nearest to that, and is rough. In the coupling, a split-off band counts by its Boltzmann factor at 300 K, or is left out if it's over 0.04 eV away and flat in some direction. A polaron's mass is the conductivity mass times the factor that Feynman's whole solution gives for the ellipsoid that best fits its band.", "With so narrow a calculated gap, ε∞ and a light band's mass can be far off, and the polarons' values with them.", "The remaining notes are on the crystal's structure and ground state.", "The crystal lies 18 meV per atom above another structure of this formula, one from the Materials Project in space group Fddd."]}, "run_times": {"this_property": ["r²SCAN DFPT Γ-point phonons, permittivity and Born charges with their ground state (10 atoms, 4×4×4 k-mesh, further k-points of its own for the field's response): 54 s on 16 vCPUs (AMD EPYC).", "r²SCAN single point with band energies (10 atoms, 50 k-points, bands at 393 k-points): 17 s on 16 vCPUs (AMD EPYC).", "r²SCAN single point with band energies, 4 runs (10 atoms, 50 k-points): from 6 s (bands at 1 k-point) to 19 s (bands at 77 k-points) on 4 vCPUs (AMD EPYC), summing to 46 s.", "Together these used 22 vCPU-minutes."]}}